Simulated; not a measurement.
{"formula": "Cs2IBr", "space_group": "R-3m", "property": "band gap", "method": {"name": "HSE06, without phonons or spin–orbit coupling, but for the values that name the coupling", "program": "dft"}, "notes": ["The change that spin–orbit coupling makes to the gap is from HSE06 made self-consistent with it."], "values": {"band_gap_eV": 5.0, "gap_type": "direct", "valence_top_at": "Γ", "conduction_bottom_at": "Γ", "least_direct_gap_eV": 5.0, "band_gap_with_spin_orbit_eV": 4.68, "least_direct_gap_with_spin_orbit_eV": 4.68}, "structure": {"cell": {"a": 5.262, "c": 25.794}, "sites": [["Cs", "6c", 0, 0, 0.244], ["I", "3a", 0, 0, 0], ["Br", "3b", 0, 0, 0.5]], "relaxed_in": "r²SCAN+rVV10", "starting_structure": "a calculated one from the Alexandria database"}, "ground_state": {"method": "r²SCAN+rVV10", "program": "dft", "energy_above_hull_meV_per_atom": 45, "band_gap_eV": 4.43, "band_gap_with_spin_orbit_eV": 4.13, "magnetic_order": "none"}, "notes_on_the_results": {"on_the_method": {"known_error": "In our tests on ten ionic halides to which it gave 4 to 6 eV, HSE06 was 1.1 to 2.6 eV narrower than the measured band gap."}}, "run_times": {"this_property": ["HSE06 single point with band energies (4 atoms, 36 k-points, bands at 2 k-points): 7 s on 16 vCPUs (Intel Xeon).", "HSE06 single point (4 atoms, 25 k-points): 11 s on 16 vCPUs (Intel Xeon).", "HSE06+SOC single point (4 atoms, 25 k-points): 10 s on 16 vCPUs (AMD EPYC).", "Together these used 7.5 vCPU-minutes."]}}